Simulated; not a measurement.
{"formula": "La5ScMg2", "space_group": "I4/mmm", "property": "electric field gradients and quadrupole couplings", "method": {"name": "r²SCAN", "program": "dft", "known_error": "In our tests on 74 crystals, none a known magnet or with a U, 83 quadrupole couplings lay typically 10% from the measured ones, but small ones can be far off, and in four salts with nearly degenerate d orbitals Fe's Mössbauer splittings were mostly 1.6 to 3 times too large."}, "notes": ["The gradients are for atoms at rest. Vzz is the tensor's principal value of largest size. A coupling is the size of eQVzz/h, for the isotope's tabulated quadrupole moment Q (Stone, IAEA, INDC(NDS)-0833, 2021). A site's number counts its element's sites in the structure's order.", "The gradients are those of the magnetic state, whose order, uneven filling of the orbitals or slight distortion can give a site a gradient or an asymmetry that the structure's symmetry forbids. Where it makes a site's atoms differ, the largest is given. An NQR line leaves out the hyperfine field of that order, which would split it."], "caution": "Some of these results are doubtful; see the notes after them.", "structure": {"cell": {"a": 8.191, "c": 7.817}, "sites": [["La", "2a", 0, 0, 0], ["La", "8f", 0.25, 0.25, 0.25], ["Sc", "2b", 0, 0, 0.5], ["Mg", "4c", 0, 0.5, 0]], "relaxed_in": "r²SCAN", "starting_structure": "a calculated one from the Alexandria database"}, "values": {"sites": {"La1": {"Vzz_1e21_V_per_m2": -9.4, "asymmetry": 0.0, "isotope": "139La", "quadrupole_coupling_size_MHz": 46.8, "highest_NQR_line_MHz": 10.0}, "La2": {"Vzz_1e21_V_per_m2": 11.7, "asymmetry": 0.62, "isotope": "139La", "quadrupole_coupling_size_MHz": 58.5, "highest_NQR_line_MHz": 12.0}, "Sc": {"Vzz_1e21_V_per_m2": -1.78, "asymmetry": 0.0, "Vzz_axis": "along c (towards a neighbouring La)", "isotope": "45Sc", "quadrupole_coupling_size_MHz": 9.49, "highest_NQR_line_MHz": 2.03}, "Mg": {"Vzz_1e21_V_per_m2": -0.14, "asymmetry": 0.18, "isotope": "25Mg", "quadrupole_coupling_size_MHz": 0.678, "highest_NQR_line_MHz": 0.202}}}, "ground_state": {"method": "r²SCAN", "program": "dft", "energy_above_hull_meV_per_atom": 94, "magnetic_order": "antiferromagnetic", "kind_of_order_is_decided_in_this_method": false}, "notes_on_the_results": {"notes": ["At La1, La2 and Mg, a coarser mesh of k-points may change the gradient by up to a quarter, or by 0.04 × 10²¹ V/m² where it is small.", "The remaining notes are on the crystal's structure and ground state.", "The magnetic order is undecided, since the lowest states are too close to rank with confidence. Only some starts reach its moments, and DFT often gives such a metal moments that the real one lacks, so this one's may not be real."]}, "run_times": {"this_property": ["r²SCAN single point with electric field gradients, 2 runs (16 atoms, spin-polarised): 93 s (180 k-points) and 1.8 min (360 k-points) on 16 vCPUs (AMD EPYC)."]}}